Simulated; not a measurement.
{"formula": "Sr2PdIrO6", "space_group": "C2/m", "property": "magnetic ground state among collinear orders", "method": {"name": "r²SCAN", "program": "dft", "known_error": "On insulators without a U in our tests, it told rightly whether a magnet has a net moment or is an antiferromagnet in 124 of 135, missed measured ordered moments by 0.4 μB on average, and gave an order to 9 of 22 that really have none. Its competing phases and elements may have used one too. Put on one zero, their energies agreed within 0.13 meV per atom in nine of ten, but about one magnetic run in fifty ended in another state."}, "notes": ["The moments are spins alone, and a site's is that within a sphere whose radius is about 0.4 of its atom's shortest bond. That holds only a third to three quarters of a 4d or 5d ion's spin.", "A label such as O1 counts that element's sites, in the structure's order.", "The values with spin–orbit coupling rest on a further run, with no atom moved and the spins started along c. All the others leave it out.", "With spin–orbit coupling a gap in r²SCAN is usually too narrow, so it needn't be nearer the real one than the gap without.", "The magnetic orders were compared without spin–orbit coupling, which is strong on Ir, and can change which is lowest."], "caution": "Some of these results are doubtful; see the notes after them.", "values": {"magnetic_order": "antiferromagnetic", "kind_of_order_is_decided_in_this_method": true, "net_moment_μB_per_formula_unit": 0.0, "site_moments_μB": {"Ir": [1.03, -1.03], "O1": [0.31, -0.31], "O2": [0.11, -0.11]}, "with_spin_orbit": {"sizes_of_spin_moments_μB": {"Ir": 0.96, "O": {"from": 0.1, "to": 0.29}}}, "without_it_on_the_same_k_points": {"sizes_of_spin_moments_μB": {"Ir": 1.03, "O": {"from": 0.11, "to": 0.31}}}, "list_of_orders": [{"order": "the ground state's order (spins opposed in all of the Ir–Ir pairs at 5.06 Å, none at 5.39 Å and all at 5.93 Å)", "energy_meV_per_magnetic_atom": -20}, {"order": "spins opposed in all of the Ir–Ir pairs at 5.06 Å, none at 5.39 Å and none at 5.93 Å", "energy_meV_per_magnetic_atom": -19.3}, {"order": "spins opposed in none of the Ir–Ir pairs at 5.06 Å, none at 5.39 Å and all at 5.93 Å", "energy_meV_per_magnetic_atom": -7.1}, {"order": "spins opposed in all of the Ir–Ir pairs at 5.06 Å, all at 5.39 Å and half at 5.93 Å", "energy_meV_per_magnetic_atom": -6.6}, {"order": "parallel spins", "energy_meV_per_magnetic_atom": 0}]}, "structure": {"cell": {"a": 10.557, "b": 5.388, "c": 5.042, "beta": 109.39}, "sites": [["Sr", "4i", 0.2284, 0, 0.7118], ["Pd", "2a", 0, 0, 0], ["Ir", "2d", 0, 0.5, 0.5], ["O", "4i", 0.326, 0, 0.2273], ["O", "8j", 0.0723, 0.2485, 0.3083]], "relaxed_in": "r²SCAN", "starting_structure": "a calculated one from the Alexandria database"}, "ground_state": {"method": "r²SCAN", "program": "dft", "energy_above_hull_meV_per_atom": 29}, "notes_on_the_results": {"notes": ["By their coarse meshes of k-points, the list's energies can be several meV off.", "Spins are opposed in all of the Ir–Ir pairs at 5.04 Å and in none at 5.39 Å.", "This is the lowest state found from ten collinear starts. The list's distances and energies, per Ir, are from rougher runs with fewer k-points, on the structure relaxed from parallel spins. With the two compared states relaxed and with the full k-points, this state lies 21 meV per Ir below parallel spins. The list leaves out further states, from −6.0 up. In the list, the state at 0 is a metal.", "Without a U, the gap in r²SCAN of a compound with moments on an open d shell can be several times too narrow."]}}